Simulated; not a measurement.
{"formula": "C14H8Cu2N14", "space_group": "P2_1/c", "property": "orbital make-up of the electronic states", "method": {"name": "r²SCAN+rVV10, with Löwdin's projections of the states", "program": "our DFT code", "known_error": "In our tests on 61 crystals, our DFT code and VASP agreed within 0.05 eV on a centre and 1 point on a share nine times in ten, but another choice of orbitals often changes a share by 10 to 60% of itself, and typically moves a centre by 0.1 eV, or by 0.3 for an early metal's d and 0.7 for a metal's p."}, "notes": ["Our DFT code projects the states on free atoms' orbitals, made orthogonal by Löwdin's method, and our own script averages over energy, so counts and shares are approximate.", "A shell's centre is the mean energy of the middle 80% of its filled states, over all its element's atoms, and its marks are the means around their 10% and 90% points. Its count includes its share of the bonds, so a formally empty shell has one too.", "What a shell has below the lowest energy that is counted, as in the 2s bands of N, O and F, is left out, so its count can be short.", "Energies are from the valence-band top, and states are counted down to −12 eV. A shell may have gaps between its marks, so its centre is a mean and needn't be a level. Weight in a distant band can pull a mark far out, and the centre too.", "The shares of the highest filled and the lowest empty state are means over any states that are degenerate with them. Those within 0.3 eV can differ, since a flatter band nearby can outweigh that state.", "The rest of the states lies in shells that aren't named, such as most elements' outer s, or in no orbital, as between the atoms. Most metals' empty p shells aren't projected on, so their neighbours' counts and shares take in part of that weight.", "The remaining notes are on the crystal's structure and ground state.", "Without a U, the gap in r²SCAN+rVV10 of a compound with moments on an open d shell can be several times too narrow.", "r²SCAN+rVV10 can choose the wrong magnetic order, or give one to a crystal that really has none."], "caution": "The crystal's structure or ground state is in some doubt; see the notes after the results.", "values": {"filled_shells": {"Cu 3d": {"electrons_per_atom": 9.2, "centre_eV": -2.3, "lower_mark_eV": -5.4, "upper_mark_eV": -0.6}, "C 2p": {"electrons_per_atom": 2.4, "centre_eV": -5.02, "lower_mark_eV": -9.5, "upper_mark_eV": -2.1}, "N 2p": {"electrons_per_atom": 3.8, "centre_eV": -4.0, "lower_mark_eV": -9.1, "upper_mark_eV": -0.6}, "H 1s": {"electrons_per_atom": 0.6, "centre_eV": -5.25, "lower_mark_eV": -8.3, "upper_mark_eV": -3.4}}, "shares_within_0.3_eV_of_the_valence_band_top_percent": {"N 2p": 61, "Cu 3d": 31, "C 2p": 3, "the rest": 5}, "shares_within_0.3_eV_of_the_conduction_band_bottom_percent": {"Cu 3d": 61, "N 2p": 20, "C 2p": 3, "H 1s": 1, "the rest": 15}, "shares_of_the_highest_filled_state_percent": {"N 2p": 65, "Cu 3d": 27, "C 2p": 3, "the rest": 5}, "shares_of_the_lowest_empty_state_percent": {"Cu 3d": 62, "N 2p": 18, "C 2p": 3, "H 1s": 1, "the rest": 16}}, "structure": {"cell": {"a": 6.787, "b": 9.609, "c": 16.229, "beta": 117.5}, "sites": [["Cu", "4e", 0.161, 0.1572, 0.353], ["C", "4e", 0.074, 0.63, 0.0344], ["C", "4e", 0.1365, 0.5631, 0.9739], ["C", "4e", 0.1475, 0.7252, 0.5666], ["C", "4e", 0.2804, 0.6099, 0.3248], ["C", "4e", 0.3072, 0.1896, 0.7236], ["C", "4e", 0.478, 0.5795, 0.8346], ["C", "4e", 0.4641, 0.1683, 0.0281], ["N", "4e", 0.0627, 0.063, 0.4402], ["N", "4e", 0.1404, 0.6249, 0.2489], ["N", "4e", 0.2352, 0.2273, 0.7726], ["N", "4e", 0.3398, 0.5167, 0.8422], ["N", "4e", 0.359, 0.154, 0.66], ["N", "4e", 0.3683, 0.2384, 0.9631], ["N", "4e", 0.4378, 0.5803, 0.4057], ["H", "4e", -0.0274, 0.152, 0.9828], ["H", "4e", 0.156, 0.7062, 0.6344], ["H", "4e", 0.2477, 0.6122, 0.9519], ["H", "4e", 0.3094, 0.7048, 0.5705]], "relaxed_in": "r²SCAN+rVV10", "starting_structure": "a measured one from the Crystallography Open Database"}, "ground_state": {"method": "r²SCAN+rVV10", "program": "our DFT code", "energy_above_hull_meV_per_atom": 336, "magnetic_order": "antiferromagnetic"}, "notes_on_the_results": {"notes": ["The remaining notes are on the crystal's structure and ground state.", "The crystal's relaxation moved far from the starting structure.", "Its cell's a ends 8% shorter than in the measured structure from which it began, which is beyond the usual error."]}, "run_times": {"this_property": ["Our DFT code, r²SCAN+rVV10 single point with density of states (76 atoms, 36 k-points, 192-point k-mesh for the density of states, spin-polarised): 35 min on 16 vCPUs (Intel Xeon)."]}}